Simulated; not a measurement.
{"formula": "C12H9BrN2O", "space_group": "P-1", "property": "relaxed structure and formation energy", "method": {"name": "r²SCAN+rVV10", "program": "dft", "known_error": "On molecular and organic crystals with hydrogen in our tests, none with a Hubbard U, it put 14 formation energies 0.1 eV per atom below their measured enthalpies, and made volumes 5% too small, on average. Its competing phases and elements may have used any of our builds. Put on one zero, their energies agreed within 0.13 meV per atom in nine of ten, but about one magnetic run in fifty ended in another state."}, "notes": ["The hull is built from a list of measured and predicted phases of these elements, in the same method. Most of those were relaxed by a learned potential and then loosely by DFT, which in a few left the potential's cell as it was.", "The formation energy leaves out zero-point energy, which matters with so much hydrogen, and in our tests those of compounds rich in N–H bonds lay 0.06 to 0.19 eV per atom below their measured enthalpies.", "The cohesive energy is relative to free atoms, and not to free molecules.", "An organic compound can lie far above the hull and still keep, since its bonds change only over high barriers.", "The groups are judged by their atoms' distances, and leave out bonds to metals.", "A label such as C1 counts that element's sites, in the structure's order.", "The formation energy is relative to graphite, H₂ molecules, O₂ molecules, N₂ molecules and solid Br₂.", "Our list of phases has no other structure of this formula, so none was compared.", "In a crystal of molecules, the gap in r²SCAN+rVV10 was typically 35 to 45% narrower than by G₀W₀ in our tests."], "structure": {"cell": {"a": 6.067, "b": 7.968, "c": 10.841, "alpha": 90.87, "beta": 88.45, "gamma": 78.92}, "sites": [["C", "2i", -0.0054, 0.0408, 0.2405], ["C", "2i", 0.0654, 0.9411, 0.3415], ["C", "2i", 0.0892, 0.4491, 0.3034], ["C", "2i", 0.1026, 0.4583, 0.7487], ["C", "2i", 0.1041, 0.6391, 0.0984], ["C", "2i", 0.1102, 0.7435, 0.9851], ["C", "2i", 0.1527, 0.0787, 0.1543], ["C", "2i", 0.2963, 0.4525, 0.247], ["C", "2i", 0.2926, 0.8805, 0.356], ["C", "2i", 0.3055, 0.5514, 0.1436], ["C", "2i", 0.3813, 0.0157, 0.1709], ["C", "2i", 0.4518, 0.9168, 0.2713], ["H", "2i", 0.0574, 0.0878, 0.5916], ["H", "2i", 0.0746, 0.3742, 0.3848], ["H", "2i", 0.1817, 0.9089, 0.7707], ["H", "2i", 0.2247, 0.2071, -0.0019], ["H", "2i", 0.2678, 0.4584, 0.7074], ["H", "2i", 0.3712, 0.1324, 0.7175], ["H", "2i", 0.4493, 0.377, 0.2813], ["H", "2i", 0.4632, 0.5602, 0.0976], ["H", "2i", 0.5048, 0.0492, 0.1064], ["O", "2i", 0.2887, 0.7556, 0.9331], ["N", "2i", 0.0971, 0.3664, 0.85], ["N", "2i", 0.0965, 0.1801, 0.0519], ["Br", "2i", 0.3931, 0.7435, 0.4933]], "relaxed_in": "r²SCAN+rVV10", "before_relaxation": {"source": "a measured one from the Crystallography Open Database", "space_group": "P-1", "cell": {"a": 6.263, "b": 8.236, "c": 10.983, "alpha": 88.28, "beta": 87.22, "gamma": 78.27}, "sites": [["C", "2i", 0.0034, 0.0378, 0.2382], ["C", "2i", 0.0749, 0.9384, 0.3386], ["C", "2i", 0.0896, 0.4517, 0.3044], ["C", "2i", 0.095, 0.4594, 0.7462], ["C", "2i", 0.1015, 0.6384, 0.0993], ["C", "2i", 0.105, 0.7441, 0.9856], ["C", "2i", 0.1552, 0.0799, 0.1536], ["C", "2i", 0.2877, 0.4564, 0.2475], ["C", "2i", 0.2924, 0.8832, 0.3532], ["C", "2i", 0.2958, 0.5536, 0.1441], ["C", "2i", 0.374, 0.0233, 0.1701], ["C", "2i", 0.4436, 0.9248, 0.2689], ["H", "2i", 0.026, 0.0906, 0.6042], ["H", "2i", 0.0806, 0.3895, 0.3759], ["H", "2i", 0.1451, 0.9242, 0.772], ["H", "2i", 0.2021, 0.2001, 0.0035], ["H", "2i", 0.2291, 0.4641, 0.7075], ["H", "2i", 0.408, 0.1137, 0.721], ["H", "2i", 0.4154, 0.3945, 0.2784], ["H", "2i", 0.4287, 0.5621, 0.1055], ["H", "2i", 0.476, 0.0521, 0.1136], ["O", "2i", 0.2752, 0.7567, 0.9323], ["N", "2i", 0.0937, 0.3665, 0.8477], ["N", "2i", 0.0951, 0.1821, 0.0505], ["Br", "2i", 0.3906, 0.7476, 0.4899]]}}, "values": {"formation_energy_eV_per_atom": -0.073, "energy_above_hull_meV_per_atom": 259, "cohesive_energy_eV_per_atom": 5.17, "band_gap_eV": 2.78, "gap_is_direct": false, "least_direct_gap_eV": 2.81, "density_g_per_cm3": 1.79, "volume_Å3_per_atom": 10.28, "magnetic_order": "none", "covalent_groups_of_non_metals_per_formula_unit": {"C12H9BrN2O": 1}, "dimensions_of_bonding": 0, "is_polar": false, "nearest_neighbours_Å": {"H–N": 1.02, "C–H": 1.08, "C–O": 1.23, "C–N": 1.33, "C–C": 1.38, "C–Br": 1.9}, "neighbours": {"C1, C2, C3, C8, C10, C11 and C12": "1 H at 1.08 Å and 2 C at 1.38 to 1.40 Å (C–C–C 118 to 121°)", "C4": "1 H at 1.09 Å, 1 N at 1.33 Å and 1 C at 1.39 Å (N–C–C 123°)", "C5 and C7": "1 N at 1.34 to 1.39 Å and 2 C at 1.39 to 1.50 Å", "C6": "1 O at 1.23 Å, 1 N at 1.36 Å and 1 C at 1.50 Å", "C9": "2 C at 1.38 and 1.39 Å (121° apart) and 1 Br at 1.90 Å", "H1, H2, H3, H5, H6, H7, H8 and H9": "1 C at 1.08 to 1.09 Å", "H4": "1 N at 1.02 Å, facing 1 N at 2.13 Å (N–H···N 110°)", "O": "1 C at 1.23 Å", "N1": "2 C at 1.33 and 1.34 Å (118° apart)", "N2": "1 H at 1.02 Å and 2 C at 1.36 and 1.39 Å (C–N–C 129°)", "Br": "1 C at 1.90 Å"}, "lowest_mixture_of_other_formulas": [{"formula": "C", "share_of_atoms": 0.48}, {"formula": "NH3·H2O", "space_group": "Pbca", "share_of_atoms": 0.28, "formation_energy_eV_per_atom": -0.675}, {"formula": "NH4Br", "space_group": "P-43m", "share_of_atoms": 0.24, "formation_energy_eV_per_atom": -0.6, "structure_is_from": "the Materials Project"}], "energy_above_that_mixture_meV_per_atom": 259}, "measured": ["Measured at 294 K: a = 6.263 Å, b = 8.236 Å, c = 10.983 Å, α = 88.28°, β = 87.22° and γ = 78.27° (Qi et al., Acta Crystallographica E, 2003; COD 2202015). The relaxed volume is 7.2% smaller. In the measured cell, the relaxed fractional coordinates put every atom but H within 0.09 Å of its measured place, and every H within 0.26 Å. A measured place of H is often rough, above all where it was found with X-rays, which hardly see H and put it too near the atom that it is bonded to."], "notes_on_the_results": {"notes": ["DFT reaches this structure both by itself and after a learned potential has taken the relaxation's first steps. No distortion of lower symmetry was looked for, except any that an order of spins or orbitals brings, so the crystal may be unstable against one.", "Its volume ends 7% smaller than in the measured structure from which it began. The calculation leaves out thermal and zero-point expansion.", "The strongest bonds, judged by their lengths, form separate C₁₂H₉ON₂Br groups, and the shortest contact between those is H–O at 2.22 Å. Between atoms other than H it is C–O at 3.15 Å.", "No moments survive from a start with parallel spins.", "The band gap is indirect, from a point near k = (0.41, 0.25, −0.43) to the zone-boundary point k = (0.5, 0.5, 0.5). At their nearest, the two edges' k-points lie 0.21 Å⁻¹ apart. The least direct gap lies at a point near k = (0.47, 0.38, −0.46). Here k is in the reciprocal axes of the conventional cell."]}, "run_times": {"relaxation_and_ground_state": ["The learned potential PET-MAD, first guess at the structure, which DFT may not use (50 atoms): 39 s on 4 vCPUs (AMD EPYC).", "r²SCAN+rVV10 single point, 2 runs (50 atoms, 18 k-points, spin-polarised): 10 to 13 s each on 16 vCPUs (AMD EPYC).", "r²SCAN+rVV10 relaxation, 4 runs (50 atoms): from 10 s (24 k-points, 2 steps) to 32 s (18 k-points, 14 steps) on 16 vCPUs (AMD EPYC), summing to 75 s.", "r²SCAN+rVV10 single point with band energies, 3 runs (50 atoms, 24 k-points): from 14 s (bands at 53 k-points) to 18 s (bands at 60 k-points) on 16 vCPUs (AMD EPYC), summing to 47 s.", "Together these used 41 vCPU-minutes."]}}